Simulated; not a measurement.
{"formula": "La2Ni9Ge", "space_group": "Cmmm", "property": "electric field gradients and quadrupole couplings", "method": {"name": "r²SCAN", "program": "our DFT code", "known_error": "In our tests on 74 crystals, none a known magnet or with a U, 83 quadrupole couplings lay typically 10% from the measured ones, but small ones can be far off, and in four salts with nearly degenerate d orbitals Fe's Mössbauer splittings were mostly 1.6 to 3 times too large."}, "notes": ["The gradients are for atoms at rest. Vzz is the tensor's principal value of largest size. A coupling is the size of eQVzz/h, for the isotope's tabulated quadrupole moment Q (Stone, IAEA, INDC(NDS)-0833, 2021). A site's number counts its element's sites in the structure's order.", "The gradient at Ni1, Ni2, Ni3 and Ni4 is less sure than the known error says. In our repeats of gradients over 0.3 × 10²¹ V/m² that passed our other checks, our DFT code's and VASP's sizes differed by over a quarter at 17 of 48 sites of Ni and 12 of 44 of Ir, against 4% of all others.", "The gradients are those of the magnetic state, whose order, uneven filling of the orbitals or slight distortion can give a site a gradient or an asymmetry that the structure's symmetry forbids. Where it makes a site's atoms differ, the largest is given. An NQR line leaves out the hyperfine field of that order, which would split it."], "caution": "Some of these results are doubtful; see the notes after them.", "values": {"sites": {"La": {"Vzz_1e21_V_per_m2": 7.06, "asymmetry": 0.28, "Vzz_axis": "along c", "isotope": "139La", "quadrupole_coupling_size_MHz": 35.2, "highest_NQR_line_MHz": 7.48}, "Ni1": {"Vzz_1e21_V_per_m2": -1.82, "asymmetry": 0.68, "isotope": "61Ni", "quadrupole_coupling_size_MHz": 7.13, "highest_NQR_line_MHz": 3.83}, "Ni2": {"Vzz_1e21_V_per_m2": -2.72, "asymmetry": 0.49, "isotope": "61Ni", "quadrupole_coupling_size_MHz": 10.6, "highest_NQR_line_MHz": 5.53}, "Ni3": {"Vzz_1e21_V_per_m2": 1.31, "asymmetry": 0.7, "isotope": "61Ni", "quadrupole_coupling_size_MHz": 5.13, "highest_NQR_line_MHz": 2.77}, "Ni4": {"Vzz_1e21_V_per_m2": -1.28, "asymmetry": 0.46, "isotope": "61Ni", "quadrupole_coupling_size_MHz": 5.01, "highest_NQR_line_MHz": 2.59}, "Ge": {"Vzz_1e21_V_per_m2": -2.46, "asymmetry": 0.82, "isotope": "73Ge", "quadrupole_coupling_size_MHz": 11.7, "highest_NQR_line_MHz": 1.83}}}, "structure": {"cell": {"a": 5.055, "b": 8.487, "c": 7.955}, "sites": [["La", "4k", 0, 0, 0.2394], ["Ni", "2b", 0.5, 0, 0], ["Ni", "4e", 0.25, 0.25, 0], ["Ni", "4f", 0.25, 0.25, 0.5], ["Ni", "8n", 0, 0.3333, 0.2477], ["Ge", "2c", 0.5, 0, 0.5]], "relaxed_in": "r²SCAN", "starting_structure": "a guess, made by putting other elements into another crystal's structure, and relaxing or resizing it with learned potentials"}, "ground_state": {"method": "r²SCAN", "program": "our DFT code", "energy_above_hull_meV_per_atom": 0, "magnetic_order": "ferromagnetic"}, "notes_on_the_results": {"notes": ["At Ni1, Ni2, Ni3, Ni4 and Ge, a coarser mesh of k-points may change the gradient by up to a quarter, or by 0.04 × 10²¹ V/m² where it is small.", "Where the asymmetry is near 1, Vzz's sign and axis say little.", "The remaining notes are on the crystal's structure and ground state.", "DFT often gives a metal weak moments that the real one lacks, so this one's may not be real."]}, "run_times": {"this_property": ["Our DFT code, r²SCAN single point with electric field gradients, 2 runs (12 atoms, spin-polarised): 55 s (600 k-points) and 80 s (1,080 k-points) on 16 vCPUs."]}}